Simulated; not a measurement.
{"formula": "KTl3Mo2O8", "space_group": "P-3m1", "property": "electric field gradients and quadrupole couplings", "method": {"name": "r²SCAN", "program": "dft", "known_error": "In our tests on 74 crystals, 83 quadrupole couplings of various elements lay typically 10% from the measured ones, and within 25% four times in five, though small ones can be far off."}, "notes": ["The gradients are for atoms at rest. Vzz is the tensor's principal value of largest size. A coupling is the size of eQVzz/h, for the isotope's tabulated quadrupole moment Q (Stone, IAEA, INDC(NDS)-0833, 2021). A site's number counts its element's sites in the structure's order.", "Spin–orbit coupling is left out, which can move the gradients at and beside Tl. In our tests it moved some heavy elements' by next to nothing, and Bi's in Bi₂Se₃ by over half.", "We haven't compared a gradient at Tl1 and Tl2 with measurement, so the known error doesn't cover it.", "The remaining notes are on the crystal's structure and ground state.", "In a wide-gap oxide of Ti, V, Nb, Ta, Mo or W, the gap in r²SCAN is typically 0 to 15% below the measured edge of absorption, by our tests.", "With spin–orbit coupling a gap in r²SCAN is usually too narrow, so it needn't be nearer the real one than the gap without."], "values": {"sites": {"K": {"Vzz_1e21_V_per_m2": -3.16, "asymmetry": 0.0, "Vzz_axis": "along c", "isotope": "39K", "quadrupole_coupling_size_MHz": 4.61, "highest_NQR_line_MHz": 2.31}, "Tl1": {"Vzz_1e21_V_per_m2": -11.3, "asymmetry": 0.0}, "Tl2": {"Vzz_1e21_V_per_m2": -21.9, "asymmetry": 0.0}, "Mo": {"Vzz_1e21_V_per_m2": -1.42, "asymmetry": 0.0, "isotope": "95Mo", "quadrupole_coupling_size_MHz": 0.758, "highest_NQR_line_MHz": 0.227}, "O1": {"Vzz_1e21_V_per_m2": 3.06, "asymmetry": 0.0, "isotope": "17O", "quadrupole_coupling_size_MHz": 1.89, "highest_NQR_line_MHz": 0.568}, "O2": {"Vzz_1e21_V_per_m2": -0.72, "asymmetry": 0.69, "isotope": "17O", "quadrupole_coupling_size_MHz": 0.443, "highest_NQR_line_MHz": 0.123}}}, "structure": {"cell": {"a": 6.189, "c": 8.133}, "sites": [["K", "1a", 0, 0, 0], ["Tl", "1b", 0, 0, 0.5], ["Tl", "2d", "1/3", "2/3", 0.1783], ["Mo", "2d", "1/3", "2/3", 0.6923], ["O", "2d", "1/3", "2/3", 0.4741], ["O", "6i", 0.1785, 0.8215, 0.7672]], "relaxed_in": "r²SCAN", "starting_structure": "a calculated one from the Alexandria database"}, "ground_state": {"method": "r²SCAN", "program": "dft", "energy_above_hull_meV_per_atom": 0, "magnetic_order": "none"}, "run_times": {"this_property": ["r²SCAN single point with electric field gradients (14 atoms, 144 k-points): 12 s on 4 vCPUs (Intel Xeon)."]}}